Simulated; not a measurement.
{"property": "capture of carriers at a defect's level", "host": "monoclinic HfO₂", "formula": "HfO2", "space_group": "P2_1/c", "defect": "N on a site of O next to Si on a site of Hf", "symbol": "N_O–Si_Hf", "level": "(-2/-3)", "lies_on": "site 2 of O's 2 kinds (3 Hf at a mean 2.08 Å in the crystal)", "series": ["Capture at the levels of N_O–Si_Hf in monoclinic HfO₂", "Capture at the (-2/-3) level of N_O in monoclinic HfO₂, alone and with a neighbouring defect", "Capture at the (-2/-3) level of Si_Hf in monoclinic HfO₂, alone and with a neighbouring defect"], "method": "Every value is calculated by DFT, and not measured, in our plane-wave PAW DFT code. Each is under its method's name: the screened hybrid HSE06; DD-r²SCAN, which is r²SCAN with a share of 1/ε∞ = 0.22 of unscreened exact exchange; the middle-range hybrid HISS; or plain r²SCAN, whose gap is too narrow. The cell has 144 sites, on r²SCAN's lattice, with one mean-value k-point and smooth cutoffs centred on 510 eV (HSE06 and HISS) and 540 eV (DD-r²SCAN and r²SCAN). Each charge's start came from a search of many sites, shapes and spins in r²SCAN and HSE06, on an earlier build. HSE06 relaxed those starts. To find two states that a downhill path joins, one charge's structure is then given the other charge and relaxed. Each method relaxed both states at those spins, and followed each along the line through the minima, with closed shells kept unpolarised. Lower electronic states were searched for at both minima's structures, and not at the other points. The points take a looser SCF tolerance than the default, which moved a test's energy by under 0.2 meV. Where the carrier leaves its orbital on the defect, the difference of the two curves is extended as a straight line. Levels have Kumagai and Oba's correction (Phys. Rev. B 89, 195205), and count from that method's own band edges. The ions beyond the cell are added, as a second vibration that a point charge displaces, to the relaxation energies, Huang–Rhys factors, light, barriers and cross-sections. Cross-sections follow Alkauskas, Yan and Van de Walle (Phys. Rev. B 90, 075202), on each method's anharmonic curves. All take HSE06's electron–phonon coupling with the bands within 26 meV of the edge, uncorrected for the cell's charge, and a point charge's Sommerfeld factor at HSE06's harmonic mean mass. That analysis is by our own code. There is no spin–orbit coupling, dispersion term, vibrational entropy or narrowing of the gap by vibrations.", "lab_check": {"result": "This kind missed most of the marks that were set before it was compared with measurements. Only its levels passed. The figures are HSE06's, mostly for Si, Ge and GaN, and no gate oxide or silicon nitride was checked.", "levels": "Passed in HSE06 and DD-r²SCAN, and missed in the other two. 55 of 57 were found, and missed by 0.13 eV on average (10% of the gap), and by up to 0.67. DD-r²SCAN's missed by 0.13, HISS's by 0.18 and r²SCAN's by 0.28. Differences within a host missed by 0.14 eV, which is 90% of their mean size, though those over 0.2 eV had the right sign in 93% of pairs. The only three in oxides (Ga₂O₃ and ZnO) were all about 0.4 eV too shallow (34 to 71% of their depth). HSE06's gaps of GaN and AlN are 8% too narrow, and the other hybrids' 5 to 16% too wide. Oxides' gaps may be further off.", "relaxation_energies": "Missed. 20 were too large by 0.17 eV on average (53% of the measured mean), as an offset and not a factor, and the other hybrids' were larger still. In GaN about 0.07 eV of that comes from how the measured ones are defined. Changes within a host were good to 28%, and those over 0.1 eV had the right sign in 96% of pairs. Ten phonon energies were 37% too low, largely as they leave out the ions beyond the cell.", "light": "Missed. All 16 energies were too low, by 0.45 eV on average (17%; DD-r²SCAN's missed by 12% and HISS's by 11%) and by up to 1.3 in ZnO, though changes over 0.2 eV within a host all had the right sign. Ten widths in GaN were within 11% on average, but their order was unreliable.", "cross_sections": "Missed badly. 30 of 44 got a value. The 16 that release under three times their relaxation energy were off by a median factor of 10, and by up to 10⁵. The other 14 were off by a median factor of about 6,000, and by up to 10¹⁰ or more, nearly all too low, as were all 7 at attractive centres.", "barriers": "Missed. The cross-sections' own had a value for only 11, which missed by 0.02 eV on average, or as much as their size. Of the 16 classical barriers on the curves, 8 were under 0.1 eV, and the rest were 0.12 to 2.3 eV. So a high barrier or a small cross-section here doesn't show that the real capture is slow."}, "known_error": "A random sample, of 69 levels of 25 defects, was repeated in HSE06 in a cell about twice as large, at one k-point. In gaps over 2 eV the levels moved by 0.3% of the gap on average, the relaxation energies by 1.5% of their mean and the barriers by 5% of theirs. In narrower gaps those were 1.3%, 7% and 27%, the last mostly in a few cases. Cross-sections typically moved under twofold, but at worst by over 10⁵ (in Ge). By the later, fuller set of those repeats, about one in nine distances between the minima, and one in seven Huang–Rhys factors, moved by 10% or more. Searching 26 crossings in all coordinates changed their barriers by about 20% of their mean, and lowered 5 by over 0.1 eV. In a small cell, VASP's HSE06 repeated 172 sums of the two relaxation energies to 0.3% of their mean in the wider gaps, and to 0.5% in the narrower. In one more it ended in another electronic state, and was 55% higher. A barrier that rests on an extended curve is rough. Searching 61 defects again, with three times the random moves, found a lower state at 7 of their 183 stable charges (4%).", "definitions": "Q is the mass-weighted distance along the straight line from the higher charge's minimum (x = 0) to the lower's (x = 1). A charge's relaxation energy is its energy at the other's structure above its own minimum. Its phonon energy is from the cell's curvature along Q about that minimum, and its Huang–Rhys factor counts the phonons in its relaxation. A barrier on the curves is the least classical energy at which the two states meet, with the carrier at its band's edge. Tunnelling or a crossing off the line can make a real activation energy far lower, and a repulsive centre's field adds to it. Marcus's is (released − λ)²/4λ, for the mean relaxation energy λ, where the two are within twofold. A capture is inverted if it releases more than the final charge's relaxation energy. Light's energies are vertical ones, between the level and that band's edge. They're given where they lie in the gap and both charges keep the carrier on the defect, and don't show that it glows. A width is at half height, for a Gaussian. It takes one vibration along the line for all those in the cell, and so is narrower than they would give wherever soft and stiff ones both take part. A cross-section is for direct capture by many phonons alone, into one final structure, and is the coefficient over √(3kT/m), with the density-of-states mass. It leaves out capture through excited or hydrogen-like states, other vibrations, Auger capture and light, so a real one can be far larger. The carrier is taken to be in its band, though many oxides trap holes by themselves. A host's atom between the sites, with an empty site beside it, has sometimes just swung aside by about 1 Å, with its bonds whole. A small v is a vacancy.", "notes_with_values_in_HSE06_unless_they_name_another_method": ["In this host HSE06 traps a hole with no defect, about 0.11 eV from its band's edge. So a defect binds one only by as much as its level is deeper than that.", "Some of these results are doubtful; see the notes after them."], "band_gap_eV": {"HSE06": 5.72, "DD-r²SCAN": 6.58, "HISS": 6.58, "r²SCAN": 4.59}, "level_above_valence_band_eV": {"HSE06": 5.49, "DD-r²SCAN": 6.16, "HISS": 6.34, "r²SCAN": 4.78}, "distance_between_the_minima_u½Å": {"HSE06": 2.02, "DD-r²SCAN": 2.03, "HISS": 2.04, "r²SCAN": 1.9}, "longest_move_of_an_atom_Å": {"HSE06": 0.16, "DD-r²SCAN": 0.16, "HISS": 0.16, "r²SCAN": 0.14}, "part_of_each_relaxation_energy_from_ions_beyond_the_cell_eV": 0.28, "states": [{"charge": -2, "net_spin_μB": 1, "structure_in_HSE06": "One N lies on a 3-fold site of O, with 1 Si at 1.68 Å, 2 Hf at 2.00 to 2.11 Å and 2 O at 2.53 to 2.55 Å. One Si lies 0.66 Å from a 7-fold site of Hf, with 1 N at 1.68 Å, 2 O at 1.68 to 1.72 Å and 1 Hf at 2.84 Å. Those two atoms are 1.68 Å apart.", "relaxation_energy_eV": {"HSE06": 1.15, "DD-r²SCAN": 1.2, "HISS": 1.27, "r²SCAN": 0.99}, "phonon_energy_meV": {"HSE06": 43, "DD-r²SCAN": 44, "HISS": 46, "r²SCAN": 41}, "Huang_Rhys_factor": {"HSE06": 23.0, "DD-r²SCAN": 24.0, "HISS": 25.0, "r²SCAN": 21.0}}, {"charge": -3, "net_spin_μB": 0, "structure_in_HSE06": "One N lies on a 3-fold site of O, with 1 Si at 1.76 Å, 2 Hf at 1.98 to 2.05 Å and 2 O at 2.57 Å. One Si lies 0.50 Å from a 7-fold site of Hf, with 1 N at 1.76 Å and 2 O at 1.79 to 1.86 Å. Those two atoms are 1.76 Å apart.", "relaxation_energy_eV": {"HSE06": 0.92, "DD-r²SCAN": 0.97, "HISS": 1.05, "r²SCAN": 0.71}, "phonon_energy_meV": {"HSE06": 38, "DD-r²SCAN": 39, "HISS": 41, "r²SCAN": 34}, "Huang_Rhys_factor": {"HSE06": 20.0, "DD-r²SCAN": 21.0, "HISS": 22.0, "r²SCAN": 16.0}}], "electron_capture": {"reaction": "N_O–Si_Hf(-2) + e⁻ → N_O–Si_Hf(-3)", "centre": "repulsive", "energy_released_eV": {"HSE06": 0.23, "DD-r²SCAN": 0.42, "HISS": 0.24, "r²SCAN": -0.19}, "Marcus's_barrier_eV": {"HSE06": 0.16, "DD-r²SCAN": 0.1, "HISS": 0.18, "r²SCAN": 0.32}, "absorbed_light_that_frees_the_carrier_eV": {"HSE06": 1.37, "DD-r²SCAN": 1.61, "HISS": 1.51, "r²SCAN": 0.8}, "direct_multiphonon_cross_section_at_300_K_cm²": {"HSE06": 2.8e-20, "DD-r²SCAN": 3.1e-19, "HISS": 9.1e-21, "r²SCAN": 1.4e-23}, "its_range_among_the_hybrids_in_decades": 1.5, "in_HSE06": {"coupling_eV_per_u½Å": 0.072, "coupling_taken_at": "N_O–Si_Hf(-3)", "Sommerfeld_factor_at_300_K": 0.00016, "coefficient_at_300_K_cm³_per_s": 2.6e-13, "cross_section_cm²": {"150 K": 2.4e-22, "450 K": 3.3e-19}, "its_activation_energy_near_300_K_eV": 0.17}}, "hole_capture": {"reaction": "N_O–Si_Hf(-3) + h⁺ → N_O–Si_Hf(-2)", "centre": "attractive", "energy_released_eV": {"HSE06": 5.49, "DD-r²SCAN": 6.16, "HISS": 6.34, "r²SCAN": 4.78}, "barrier_on_the_curves_eV": {"HSE06": "over 2.5", "DD-r²SCAN": "over 2.5", "HISS": "over 2.5", "r²SCAN": "over 2.5"}, "Marcus's_barrier_eV": {"HSE06": "over 2.5", "DD-r²SCAN": "over 2.5", "HISS": "over 2.5", "r²SCAN": "over 2.5"}, "emitted_light_eV": {"HSE06": 4.35, "DD-r²SCAN": 4.97, "HISS": 5.07, "r²SCAN": 3.78}, "its_width_at_0_K_eV": {"HSE06": 0.58, "DD-r²SCAN": 0.6, "HISS": 0.62, "r²SCAN": 0.55}, "doubts_on_the_cross_section": "In HSE06 the capture releases over three times its relaxation energy, where one vibration gives far too little, and other routes usually take over. An attractive centre often captures much faster through its hydrogen-like states.", "direct_multiphonon_cross_section_at_300_K_cm²": {"HSE06": "under 1e-24", "DD-r²SCAN": "under 1e-24", "HISS": "under 1e-24", "r²SCAN": "under 1e-24"}, "in_HSE06": {"coupling_eV_per_u½Å": 0.018, "coupling_taken_at": "N_O–Si_Hf(-3)", "Sommerfeld_factor_at_300_K": 45.0}}, "agreement_between_methods": {"the_level_lies": {"in the gap's upper half": "HSE06, DD-r²SCAN and HISS", "outside the gap": "r²SCAN"}, "the_lower_barrier_on_the_curves_is": {"the electron's": "HSE06, DD-r²SCAN, HISS and r²SCAN"}, "the_electron's_capture_is": {"not inverted": "HSE06, DD-r²SCAN, HISS and r²SCAN"}, "the_hole's_capture_is": {"inverted": "HSE06, DD-r²SCAN, HISS and r²SCAN"}, "range_of_λ_among_the_hybrids_as_percent_of_its_mean": 12}, "atoms_in_HSE06": {"orbital_that_takes_the_carrier": "By Löwdin's projections at x = 0.5 and one k-point, which can make like atoms differ, it has 60% on Si1 (mostly s), and 2% on the half of the atoms that is furthest from the defect.", "bonds_and_near_distances_that_change_most_Å_from_-2_to_-3": ["O2–Si1 1.715 → 1.862", "O1–Si1 1.684 → 1.790", "N1–Si1 1.682 → 1.759", "Hf2–O2 2.142 → 2.076", "Hf2–O3 2.139 → 2.204", "O1–Hf3 2.095 → 2.033"], "columns": "atom | place at x = 0, in Å from the defect's middle | move to x = 1, in Å | moments at x = 0 and 1, in μB | Bader charges likewise", "nearest_atoms": ["N1 | -0.61 -0.58 -0.04 | -0.04 0.04 0.01 | 0.07 0.00 | -1.97 -1.93", "Si1 | 0.61 0.58 0.04 | 0.13 -0.05 0.07 | 0.54 0.00 | 2.47 1.83", "O1 | 0.05 1.91 0.90 | -0.04 0.03 0.03 | 0.05 0.00 | -1.54 -1.50", "O2 | 0.43 1.14 -1.57 | 0.00 0.02 -0.04 | 0.05 0.00 | -1.53 -1.48", "Hf1 | -1.64 -2.15 0.65 | 0.01 0.03 -0.01 | 0.01 0.00 | 2.69 2.65", "Hf2 | -1.29 -0.07 -1.97 | 0.06 0.03 0.04 | 0.01 0.00 | 2.70 2.67", "O3 | -2.89 -1.14 -1.04 | -0.04 0.00 0.00 | 0.01 0.00 | -1.41 -1.41", "O4 | 2.95 1.66 -0.93 | 0.10 0.06 -0.08 | 0.03 0.00 | -1.38 -1.38", "O5 | 1.95 -1.17 1.76 | 0.04 -0.05 0.06 | 0.03 0.00 | -1.36 -1.36", "Hf3 | -1.71 3.03 0.64 | 0.01 -0.01 0.01 | 0.01 0.00 | 2.76 2.74"]}, "curves_in_HSE06": {"columns": "x | Q in u½Å | the cell's energy in eV above its own minimum, of N_O–Si_Hf(-2) | of N_O–Si_Hf(-3). Brackets mark a point that the curve leaves out, as one charge's electrons are changing their state there or before it, and a dash one that wasn't obtained.", "points": ["-1.70 | -3.45 | 2.444 | –", "-1.22 | -2.47 | 1.382 | (2.337)", "-0.80 | -1.62 | 0.601 | (1.697)", "-0.39 | -0.80 | 0.145 | (1.127)", "0.00 | 0.00 | 0.000 | 0.631", "0.25 | 0.51 | 0.056 | 0.370", "0.50 | 1.01 | 0.223 | 0.169", "0.75 | 1.52 | 0.493 | 0.043", "1.00 | 2.02 | 0.862 | 0.000", "1.45 | 2.94 | 1.759 | 0.144", "1.92 | 3.89 | 2.966 | 0.598", "2.42 | 4.89 | 4.490 | 1.391", "2.95 | 5.96 | 6.377 | 2.587"]}, "host_crystal": {"primitive_cell_Å": ["5.1136 0.0000 -0.0068", "0.0000 5.1816 0.0000", "-0.8647 0.0000 5.2237"], "supercell_matrix": [[-1, 2, -1], [1, 2, 1], [2, -1, -1]], "nearest_image_Å": 12.4, "means_over_directions_in_r²SCAN": {"optical_permittivity": 4.55, "static_permittivity": 17.6, "mean_longitudinal_optical_phonon_meV": 83}, "masses_of_one_band_and_valley_in_HSE06": {"electron": {"density_of_states": 1.6, "harmonic_mean": 1.3}, "hole": {"density_of_states": 3.1, "harmonic_mean": 2.7}}}, "notes_on_the_results": {"notes_with_values_in_HSE06_unless_they_name_another_method": ["At the other charge's structure N_O–Si_Hf(-3) has a lower electronic state than the one whose values are given: by 0.08 eV in r²SCAN (net spin 0 μB).", "In the search for starts this pair at -2 and -3 lay above its separated parts at every Fermi level, so there it isn't bound, and would last only while they can't move.", "In r²SCAN the level lies outside the gap, so one of the two charges would give up its carrier to a band."]}, "run_times": ["HSE06 relaxation and search for lower electronic states in our DFT code, 3 runs (144 atoms): 29 to 33 s each on one H100.", "HSE06 in our DFT code: both charges' relaxations, the points of both curves, and the searches for lower electronic states (144 atoms): 232 s on one H100.", "HSE06 relaxation of the perfect supercell, and band edges in the primitive cell, in our DFT code (144 atoms): 19 s on one H200.", "HSE06 electron–phonon couplings with the band edges in our DFT code (144 atoms): 72 s on one H100.", "DD-r²SCAN in our DFT code: both charges' relaxations, the points of both curves, and the searches for lower electronic states (144 atoms): 301 s on one H100.", "DD-r²SCAN relaxation of the perfect supercell, and band edges in the primitive cell, in our DFT code (144 atoms): 17 s on one H200.", "HISS in our DFT code: both charges' relaxations, the points of both curves, and the searches for lower electronic states (144 atoms): 314 s on one H100.", "HISS relaxation of the perfect supercell, and band edges in the primitive cell, in our DFT code (144 atoms): 49 s on one H200.", "r²SCAN in our DFT code: both charges' relaxations, the points of both curves, and the searches for lower electronic states (144 atoms): 1,799 s on 32 vCPUs (AMD EPYC 9755).", "r²SCAN relaxation of the perfect supercell, and band edges in the primitive cell, in our DFT code (144 atoms): 20 s on 32 vCPUs (AMD EPYC)."]}